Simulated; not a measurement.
{"formula": "Ba2UO2(PO4)2", "space_group": "P-1", "property": "surface energy and band edges", "of": {"face": "(0 1 -1)", "termination": "O, with 2 O at 0.31 Å beneath it as cut"}, "method": {"name": "r²SCAN on a slab, with HSE06 for the band edges that are marked so", "program": "dft", "known_error": "In our tests on ten faces, ionisation energies were on average 0.4 eV off in HSE06 and 0.8 in r²SCAN, and up to 1.1 and 1.7 too low (MgO), and seven faces' affinities 0.3 and 0.4 eV off on average, and up to 0.9 and 1.2; the surface energy is untested."}, "notes": ["The band edges are the crystal's own, and leave out the face's states in the gap.", "The cut breaks 8.8 Ba–O (2.64 to 2.96 Å) bonds per nm², for the two new faces together.", "The slab is bare and stoichiometric. A learned potential (PET-OMat) chose its cut and starting positions, from which r²SCAN relaxed it, with its middle held. A reconstruction may have been missed.", "The remaining notes are on the crystal's structure and ground state.", "Where empty 5f levels set the gap, that in r²SCAN can be far narrower than a hybrid functional's, and we haven't tested it against measurement.", "With spin–orbit coupling a gap in r²SCAN is usually too narrow, so it needn't be nearer the real one than the gap without."], "structure": {"cell": {"a": 6.755, "b": 8.674, "c": 9.163, "alpha": 105.51, "beta": 94.42, "gamma": 110.27}, "sites": [["Ba", "2i", 0.15, 0.0455, 0.2609], ["Ba", "2i", 0.1844, 0.5803, 0.8066], ["U", "2i", 0.4974, 0.7462, 0.2876], ["P", "2i", 0.2089, 0.821, 0.5298], ["P", "2i", 0.2258, 0.3086, 0.0364], ["O", "2i", 0.0019, 0.8086, 0.9617], ["O", "2i", 0.0572, 0.7212, 0.6154], ["O", "2i", 0.1426, 0.7391, 0.3517], ["O", "2i", 0.2071, 0.008, 0.5735], ["O", "2i", 0.2471, 0.5017, 0.1016], ["O", "2i", 0.2546, 0.2855, 0.8656], ["O", "2i", 0.3934, 0.2733, 0.1268], ["O", "2i", 0.4421, 0.834, 0.5619], ["O", "2i", 0.4133, 0.388, 0.6269], ["O", "2i", 0.4298, 0.8676, 0.1735]], "relaxed_in": "r²SCAN", "starting_structure": "a measured one from the Crystallography Open Database", "slab": {"atoms": 90, "thickness_A": 20.9, "surface_cell": {"a": 6.76, "b": 10.59, "gamma": 106.7}}}, "values": {"surface_energy_J_per_m2": 0.33, "ionisation_energy_eV": 6.88, "electron_affinity_eV": 4.36, "ionisation_energy_hse06_eV": 7.72, "electron_affinity_hse06_eV": 3.49, "gap_at_face_eV": 2.38, "filled_surface_states_above_valence_top_eV": 0.14, "tensile_surface_stress_averaged_over_directions_N_per_m": 0.6, "outer_atoms_move_out_from_slab_middle_A": {"O": 0.0}}, "ground_state": {"method": "r²SCAN", "program": "dft", "energy_above_hull_meV_per_atom": 0, "magnetic_order": "none"}, "notes_on_the_results": {"notes": ["The band edges in HSE06 rest on its gap for the crystal, of 4.23 eV. Spin–orbit coupling, which is left out, may narrow this gap, as it does those of UO₃'s forms by 0.4 to 1.0 eV (Wei et al., 2025). Without it, HSE06's gaps for four of those are 0.3 to 1.3 eV wider than the measured ones. A uranyl group also absorbs light from about 2.5 eV (Skrodzki et al., 2018, Sci. Rep. 8, 11629), by an excitation within the group, which a band gap leaves out.", "The values leave out spin–orbit coupling, which takes the crystal's gap from 2.52 to 2.29 eV, and can move both band edges."]}, "run_times": {"this_property": ["The learned potential PET-OMat, first guess at the structure, which DFT may not use (30 atoms): 19 s on 4 vCPUs (AMD EPYC).", "The learned potential PET-OMat, screening and relaxations of candidate slabs, 3 runs (at most 128 atoms): from 4.7 min (1 face) to 22 min (15 faces) on 16 vCPUs (AMD EPYC), summing to 34 min.", "r²SCAN relaxation in a fixed cell, 7 runs (cell with vacuum): from 43 s (60 atoms, 6 k-points, 10 steps) to 3.0 min (180 atoms, 4 k-points, 7 steps) on 16 vCPUs (AMD EPYC), summing to 9.6 min.", "r²SCAN single point, 13 runs: from 9 s (30 atoms, 24 k-points) to 2.1 min (180 atoms, 4 k-points, cell with vacuum) on 16 vCPUs (AMD EPYC), summing to 7.7 min.", "r²SCAN single point with band energies, 4 runs: from 12 s (30 atoms, 36 k-points, bands at 1 k-point) to 4.2 min (180 atoms, 4 k-points, bands at 14 k-points, cell with vacuum) on 16 vCPUs (AMD EPYC), summing to 6.9 min.", "r²SCAN single point with band energies (30 atoms, 18 k-points, bands at 1 k-point): 24 s on 4 vCPUs (AMD EPYC).", "HSE06 single point with band energies (30 atoms, 36 k-points, bands at 1 k-point): 4.7 min on 32 vCPUs (AMD EPYC).", "HSE06 single point, 2 runs (60 atoms, 4 k-points, cell with vacuum): 29 to 53 min each on 16 vCPUs (AMD EPYC).", "HSE06 single point (120 atoms, 2 k-points, cell with vacuum): 63 min on 32 vCPUs (Intel Xeon).", "Together these used 74 vCPU-hours.", "These runs were for 4 cuts of its faces together."]}}